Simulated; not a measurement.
{"formula": "Ba2AuN", "space_group": "R-3m", "property": "refractive index and optical absorption", "method": {"name": "r²SCAN+rVV10 by independent particles, moved to HSE06's gap, without excitons, local fields, phonons or spin–orbit coupling", "program": "dft", "known_error": "In our tests on 54 crystals with direct gaps over 1.2 eV, it missed the refractive index measured below the gap by 3% on average, while Abbe numbers were about a quarter too high, and absorption near the edge was often only half the measured."}, "notes": ["The onsets share the error of HSE06's gap. In our tests on 150 semiconductors to which it gave 1 to 4 eV, HSE06 missed the measured gap by 0.3 eV on average, and was up to about 1 eV too narrow in ionic ones.", "Coordinates of k are in the reciprocal axes of the conventional cell."], "caution": "Some of these results are doubtful; see the notes after them.", "values": {"refractive_index_at_long_wavelengths": 3.24, "electronic_permittivity": 10.5, "refractive_index_at_589_nm": 3.89, "refractive_index_at_589_nm_by_polarisation": {"across c": 3.68, "along c": 4.27}, "birefringence_at_long_wavelengths": 0.023, "birefringence_at_589_nm": 0.597, "abbe_number": null, "onset_of_direct_absorption_at_1_per_μm_eV": 1.12, "onset_above_band_gap_eV": 0.1, "onset_of_direct_absorption_at_10_per_μm_eV": 1.76, "direct_absorption_at_589_nm_per_μm": 22, "efficiency_of_an_ideal_solar_cell_0.5_μm_thick_by_direct_absorption_percent": 29.1}, "structure": {"cell": {"a": 4.027, "c": 23.524}, "sites": [["Ba", "6c", 0, 0, 0.23], ["Au", "3a", 0, 0, 0], ["N", "3b", 0, 0, 0.5]], "relaxed_in": "r²SCAN+rVV10", "starting_structure": "a calculated one from the Alexandria database"}, "ground_state": {"method": "r²SCAN+rVV10", "program": "dft", "energy_above_hull_meV_per_atom": 39, "magnetic_order": "none"}, "notes_on_the_results": {"notes": ["Every transition is moved up by 0.40 eV, which makes the least direct gap 1.10 eV, as in HSE06. The band gap in HSE06 is 1.02 eV, and without phonons nothing is absorbed between the two.", "The transition across r²SCAN+rVV10's least direct gap, at the zone-boundary point k = (0.5, 0, 0.5), is allowed: its Kane energy 2|p|²/m is 1.05 eV, as a mean over polarisations (1.2 across c and 0.69 along c).", "The polarisations' onsets lie close together: their spread, from where one reaches 1 per μm to where all do, is 0.02 eV.", "Up to 8 eV, the mean ε₂, smoothed by 0.1 eV, has peaks of 18 at 2.8 eV and 5.7 at 6.0 eV.", "Light of 589 nm lies above the direct gap, so the index there is the real part of a complex one, which we haven't tested and which can change fast with the wavelength. The mean index rises by 0.1011 from 656 to 486 nm, for an Abbe number of 28.5, which doesn't count, since the crystal absorbs at or near those wavelengths.", "Sunlight (AM1.5G) offers 47.3 mA/cm² above the band gap of 1.02 eV, of which a film 500 nm thick on a mirror, with no reflection at its front, absorbs 43.6 by direct transitions. With only the radiative loss of a perfect absorber with that gap, a film's efficiency would be 29.1%.", "Spin–orbit coupling, which is left out, narrows the least direct gap by 0.09 eV, and may move the onsets by as much.", "The remaining notes are on the crystal's structure and ground state.", "At its size, the gap in r²SCAN+rVV10 is typically 20 to 40% too narrow, by our tests, and can be under half the real one."]}, "run_times": {"this_property": ["HSE06 single point with band energies (4 atoms, 196 k-points, bands at 3 k-points): 20 s on 16 vCPUs (AMD EPYC).", "r²SCAN+rVV10 single point with independent-particle optics, 2 runs (4 atoms, 338 k-points): 12 s (1 k-point for the optics, 17 empty bands) and 8.7 min (31 empty bands, k·p interpolation between the k-points) on 4 vCPUs (AMD EPYC).", "Together these used 41 vCPU-minutes."]}}